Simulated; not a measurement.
{"formula": "AuInSi2Te6", "space_group": "C2/c", "property": "band gap under pressure", "method": {"name": "r²SCAN+rVV10, from cells of slightly less and more volume with the shape and atoms relaxed, at 0 K", "program": "dft", "known_error": "In our tests of r²SCAN on nine mostly stiff crystals without moments, the gap's dE/d ln V was on average 1.0 eV from the measured one and its dE/dP 7 meV per GPa, though a soft crystal's error per GPa can be many times that."}, "notes": ["The slopes leave out spin–orbit coupling, which can change them.", "The remaining notes are on the crystal's structure and ground state.", "Without spin–orbit coupling, a narrow gap in r²SCAN+rVV10 of a compound of Sb, Te, Hg or Tl can be too wide as well as too narrow."], "caution": "Some of these results are doubtful; see the notes after them.", "values": {"gap_slope_with_pressure_meV_per_GPa": null, "gap_slope_with_log_volume_eV": null, "least_direct_gap_slope_with_log_volume_eV": -0.08, "hydrostatic_bulk_modulus_GPa": 19.3}, "structure": {"cell": {"a": 14.657, "b": 13.867, "c": 7, "beta": 114.79}, "sites": [["Au", "4e", 0, 0.2071, 0.25], ["In", "4e", 0, 0.6774, 0.25], ["Si", "8f", 0.2065, 0.0739, 0.7957], ["Te", "8f", 0.1106, 0.4311, 0.1193], ["Te", "8f", 0.1292, 0.0689, 0.0568], ["Te", "8f", 0.1434, 0.2385, 0.6191]], "relaxed_in": "r²SCAN+rVV10", "starting_structure": "a calculated one from the Alexandria database"}, "ground_state": {"method": "r²SCAN+rVV10", "program": "dft", "energy_above_hull_meV_per_atom": 96, "band_gap_eV": 1.1, "band_gap_with_spin_orbit_eV": 1.04, "magnetic_order": "none"}, "notes_on_the_results": {"notes": ["With 2% less and more volume (steps of 0.02 in ln V), and the shape and atoms relaxed, the pressure changes by +0.40 and −0.37 GPa, which is a bulk modulus of 19.3 GPa. Each 1% of volume changes a by 0.19%, b by 1.00% and c by −0.06%, and the angles too.", "The r²SCAN+rVV10 gap changes by −84 meV when squeezed and by +27 meV when stretched. Those make no single slope, as the bottom of the conduction bands moves to another k-point when stretched. The squeezed side alone gives a dE/d ln V of 4.19 eV and the stretched side 1.35, and neither counts as a result.", "The least direct gap changes by +3 meV when squeezed and by 0 meV when stretched, so its dE/d ln V is −0.08 eV and its dE/dP is 4.2 meV per GPa. The two sides differ, so that slope is rough.", "A slope of under 1 eV in the volume is within the method's error, so even its sign is unsure."]}, "run_times": {"this_property": ["r²SCAN+rVV10 relaxation in a fixed cell, 9 runs (20 atoms, 75 k-points): from 39 s (5 steps) to 2.2 min (4 steps) on 16 vCPUs, summing to 13 min.", "r²SCAN+rVV10 single point with band energies, 3 runs (20 atoms, 18 k-points): from 17 s to 24 s (both of those: bands at 27 k-points) on 16 vCPUs (Intel Xeon), summing to 64 s.", "Together these used 3.6 vCPU-hours."]}}